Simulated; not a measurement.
{"formula": "BaNiAl4", "space_group": "Cmcm", "property": "optical response and colour of a metal", "method": {"name": "r²SCAN", "program": "dft", "known_error": "In our tests on 21 metals, its reflectance near 633 nm missed the measured one by 4 percentage points in the median, but by 19 to 28 in copper, TiN and AuAl₂, and in an earlier test by 38 in VN."}, "notes": ["The spectrum is that of independent particles, without local fields or spin–orbit coupling. The free electrons' damping isn't calculated, but taken as 0.1 eV. The transitions between bands are smeared by 0.1 eV, and their lifetimes, which would smooth peaks and dips, are left out.", "A reflectance is a flat surface's at normal incidence, and the colour is that of its mirror reflection in daylight. They and ε are means over polarisations. The film is free-standing and has that mean ε, and the sunlight is AM1.5G. The sphere is far smaller than the wavelength, and a value for a range is a mean over photon energy.", "The lowest plasmon is taken as the first energy at which ε₁ rises through zero with an ε₂ under 2, or under 5 if that zero is sharp. The strongest peak of energy loss can lie far higher. Over 8 eV ε₁ often grazes zero, so the plasmon can be many eV wide, and another zero could have counted. Its energy hasn't been tested against measurement."], "structure": {"cell": {"a": 4.197, "b": 16.809, "c": 6.861}, "sites": [["Ba", "4c", 0, 0.3847, 0.25], ["Ni", "4c", 0, 0.7238, 0.25], ["Al", "4a", 0, 0, 0], ["Al", "4c", 0, 0.5847, 0.25], ["Al", "8f", 0, 0.1991, 0.0596]], "relaxed_in": "r²SCAN", "starting_structure": "a guess, made by putting other elements into a known structure and scaling its cell"}, "values": {"unscreened_plasma_energy_of_free_electrons_eV": 4.27, "least_unscreened_plasma_energy_over_polarisations_eV": 2.9, "polarisation_of_plasmon_and_onset": "along a", "lowest_plasmon_eV": 12.35, "interband_onset_eV": null, "reflectance_percent": {"450 nm": 58, "550 nm": 61, "633 nm": 61, "650 nm": 61}, "permittivity_at_633_nm": {"ε1": -4.8, "ε2": 23}, "interband_ε2": {"0.5 eV": 65, "0.75 eV": 54, "1 eV": 43, "1.25 eV": 29, "1.5 eV": 26, "2 eV": 22, "3 eV": 13, "5 eV": 5.9}, "plasmonic_quality_−ε1/ε2_at_633_nm": 0.21, "colour_CIELAB": {"L*": 82, "a*": -1, "b*": 2, "C*": 2}, "sunlight_absorbed_by_an_opaque_piece_percent": 36, "daylight_through_a_10_nm_film_percent": 20, "width_of_hyperbolic_range_eV": 0.0, "absorption_of_a_small_sphere_in_water_um2_per_um3": {"400 to 700 nm": 15, "700 to 1350 nm": 4.6}, "mean_interband_ε2_from_800_to_2500_nm": 42}, "ground_state": {"method": "r²SCAN", "program": "dft", "energy_above_hull_meV_per_atom": 177, "magnetic_order": "none"}, "notes_on_the_results": {"notes": ["The free electrons' plasma energy is 4.27 eV (5.6 along a, 2.9 along b and 3.8 along c). The plasmon is given for light polarised along a, where the crystal conducts best. With the transitions between bands, the lowest plasmon lies at 12.35 eV, where that polarisation's ε₁ rises through zero and ε₂, with the free electrons' part, is 0.48.", "For light polarised along a, the ε₂ of the transitions between bands is already over 1 at 0.3 eV, the lowest energy that is looked at, so no onset is given. A clear window, in which it stays under 1 just above the plasmon, is looked for only where the plasmon lies under 5 eV.", "At 633 nm, depending on the polarisation, it reflects 62% along a, 60% along b and 60% along c, a contrast of 2 points.", "The absorption of a small sphere of it in water has no strong, clear peak between 0.5 and 5 eV, but rises to 91 μm² per μm³ by 5 eV. The sphere's plasmon needs ε₁ near −3.5 and a small ε₂.", "From 0.37 eV to 0.81 eV, ε₁ is negative for one polarisation and positive for another, and that is the widest of several such stretches. But to count as hyperbolic it has to be larger in size than ε₂ in both, and no such range is 0.05 eV wide. Within that stretch it comes nearest at 0.52 eV, where ε is −106 + 85i along a, 18 + 78i along b and −21 + 64i along c.", "The remaining notes are on the crystal's structure and ground state.", "Another structure of this formula, one from Alexandria in space group Pmma, lies 154 meV per atom below the crystal."]}, "run_times": {"this_property": ["r²SCAN single point with independent-particle optics (12 atoms, 240 k-points, 120-point k-mesh for the optics, 132 bands, k·p interpolation between the k-points): 2.6 min on 4 vCPUs (Intel Xeon)."]}}